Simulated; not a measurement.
{"formula": "MnF2", "space_group": "P4_2/mnm", "property": "each d shell's own U and V, and the gap and moments with them", "method": {"name": "linear response for U and V in r²SCAN, starting from the crystal as relaxed in r²SCAN+U (U = 1.7 eV on Mn)", "program": "dft", "settings": {"element": "Mn"}, "run_in": "r²SCAN+U+V", "as_run": ["The DFT code calculated U and V by linear response in r²SCAN, from small finite shifts of the levels, in the ground state's magnetic order and with no atom moved, and repeated that until they were self-consistent."], "by_quantity": ["band gap, spin moment of Mn: r²SCAN with its own U and V"], "in_general": "U, the repulsion within a d shell, and V, that with the ligands' p shells, come from their occupations' response to shifted levels, self-consistently in r²SCAN, on the ground state's structure and magnetic order. A U belongs to its functional and orbitals, here the 2+ ions'. Gaps missed measured ones by 0.4 eV on average in chlorides, bromides and chalcogenides, and 1 in oxides. MnF₂'s is over 3 eV too narrow. The DFT code calculates the states, their responses and each U and V. Our own scripts take means, gaps and orbitals' shares from its outputs, and the middle of any V that it gives only as a range.", "caveats": ["U and V are calculated, but the orbitals on which they act were chosen here partly for giving gaps nearer to some measured ones, perhaps including this crystal's."]}, "notes": ["The DFT code calculated U and V by linear response in r²SCAN, from small finite shifts of the levels, in the ground state's magnetic order and with no atom moved, and repeated that until they were self-consistent."], "caution": "Some of these results are doubtful; see the notes after them.", "structure": {"cell": {"a": 4.887, "c": 3.319}, "sites": [["Mn", "2a", 0, 0, 0], ["F", "4f", 0.3051, 0.3051, 0]], "relaxed_in": "r²SCAN+U (U = 1.7 eV on Mn)", "starting_structure": "a measured one from the Crystallography Open Database"}, "values": {"mean_U_by_linear_response_in_r²SCAN_in_eV": 4.61, "mean_V_to_the_ligands_by_linear_response_in_r²SCAN_in_eV": 1.13, "band_gap_by_r²SCAN+U+V_in_eV": 4.55, "band_gap_by_r²SCAN+U_with_its_own_U_and_no_V_in_eV": 4.59, "largest_moment_of_an_atom_by_r²SCAN+U+V_in_μB": 4.28}, "notes_on_the_results": {"notes": ["U: Mn 4.61 eV. V: Mn–F 1.34 eV at 2.11 Å and 1.03 eV at 2.14 Å.", "Raising the d levels of one Mn atom drives electrons out of its shell at 0.0257 per eV with the potential held, and at 0.0229 once the other electrons have responded. U is roughly the difference of those two rates' reciprocals.", "Occupations of the natural d orbitals, out of 1: Mn, 5.15 electrons, majority 1.00 × 5 and minority 0.06 × 2, 0.02 × 3.", "Band gap: U and V give 4.55 eV, the same U alone gives 4.59 eV, and plain r²SCAN gives 2.98 eV.", "A fluoride's gap can be far too narrow here: MnF₂'s is 4.6 eV, where experiments give 8 to 10 (as quoted by Acharya et al., arXiv:2204.11081).", "Moments within atomic spheres, with U and V, with the same U alone and with neither, in turn: Mn 4.28, 4.30 and 4.24 μB.", "Within 0.3 eV of the k-mesh's band edges, the valence band is 58% Mn d and 41% F p, and the conduction band almost wholly of other orbitals than Mn d and F p. Here d is counted on the 2+ ions' orbitals, and the other orbitals are all the rest, such as s bands and the other cations' empty shells."], "on_the_method": {"caveats": ["A fluoride's gap can be far too narrow here: MnF₂'s is 4.6 eV, where experiments give 8 to 10 (as quoted by Acharya et al., arXiv:2204.11081)."]}}, "run_times": {"this_calculation": ["r²SCAN+U+V self-consistent Hubbard parameters by finite-difference linear response in the cell and a supercell, with ground states and bands (48 atoms, 4 k-points, spin-polarised): 11 min on 16 vCPUs (Intel Xeon)."]}}